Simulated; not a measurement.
{"formula": "Ag4Au3Zn", "space_group": "C2/m", "property": "optical response and colour of a metal", "method": {"name": "r²SCAN", "program": "dft", "known_error": "In our tests on 21 metals, its reflectance near 633 nm missed the measured one by 4 percentage points in the median, but by 19 to 28 in copper, TiN and AuAl₂, and in an earlier test by 38 in VN."}, "notes": ["The spectrum is that of independent particles, without local fields or spin–orbit coupling. The free electrons' damping isn't calculated, but taken as 0.1 eV. The transitions between bands are smeared by 0.1 eV, and their lifetimes, which would smooth peaks and dips, are left out.", "A reflectance is a flat surface's at normal incidence, and the colour is that of its mirror reflection in daylight. They and ε are means over polarisations. The film is free-standing and has that mean ε, and the sunlight is AM1.5G. The sphere is far smaller than the wavelength, and a value for a range is a mean over photon energy.", "r²SCAN puts the filled d bands of Ag and Au too high, so any transitions from them begin too low, in a true metal by some tenths of an eV.", "The lowest plasmon is taken as the first energy at which ε₁ rises through zero with an ε₂ under 2, or under 5 if that zero is sharp."], "structure": {"cell": {"a": 19.435, "b": 2.928, "c": 4.92, "beta": 104.07}, "sites": [["Ag", "4i", 0.1202, 0, 0.4714], ["Ag", "4i", 0.3753, 0, 0.0288], ["Au", "2a", 0, 0, 0], ["Au", "4i", 0.2509, 0, 0.253], ["Zn", "2d", 0, 0.5, 0.5]], "relaxed_in": "r²SCAN", "starting_structure": "a calculated one from the Alexandria database"}, "values": {"unscreened_plasma_energy_of_free_electrons_eV": 7.97, "least_unscreened_plasma_energy_over_polarisations_eV": 7.52, "polarisation_of_plasmon_and_onset": "none, as they are those of the mean ε", "lowest_plasmon_eV": null, "interband_onset_eV": null, "reflectance_percent": {"450 nm": 66, "550 nm": 84, "633 nm": 87, "650 nm": 88}, "permittivity_at_633_nm": {"ε1": -18, "ε2": 5.5}, "interband_ε2": {"0.5 eV": 61, "0.75 eV": 30, "1 eV": 25, "1.25 eV": 18, "1.5 eV": 10, "2 eV": 4.6, "3 eV": 4.1, "5 eV": 4.3}, "plasmonic_quality_−ε1/ε2_at_633_nm": 3.3, "colour_CIELAB": {"L*": 93, "a*": -4, "b*": 14, "C*": 14}, "sunlight_absorbed_by_an_opaque_piece_percent": 16, "daylight_through_a_10_nm_film_percent": 46, "width_of_hyperbolic_range_eV": 0.0, "absorption_of_a_small_sphere_in_water_um2_per_um3": {"400 to 700 nm": 33, "700 to 1350 nm": 1.4}, "mean_interband_ε2_from_800_to_2500_nm": 26}, "ground_state": {"method": "r²SCAN", "program": "dft", "energy_above_hull_meV_per_atom": 47, "magnetic_order": "none"}, "notes_on_the_results": {"notes": ["The free electrons' plasma energy is 7.97 eV (8.2 at 3° from c, 8.1 along b and 7.5 nearly perpendicular to the bc plane). The mean ε₁ first rises through zero at 6.13 eV, but with an ε₂ of 3.1 that is too damped to count as a plasmon. With such a loss a zero counts only if its width is under a fifth of its energy, and this one's width is 5.23 eV. The mean ε has no plasmon up to 23 eV.", "Up to 8 eV, the mean ε₂ of the transitions between bands has a local peak of 5.9 at 3.6 eV. It is already over 1 at 0.3 eV, the lowest energy that is looked at, so no onset is given.", "At 633 nm, depending on the polarisation, the reflectance runs from 82 to 91%, a contrast of 9 points.", "Between 0.5 and 5 eV, a small sphere of it in water absorbs with its most prominent peak at 2.80 eV, where its cross-section for each volume is 78 μm² per μm³ and ε is −4.4 + 3.3i for the polarisation that absorbs most. The sphere's plasmon needs ε₁ near −3.5 and a small ε₂.", "From 6.07 eV to 6.17 eV, ε₁ is negative for one polarisation and positive for another. But to count as hyperbolic it has to be larger in size than ε₂ in both, and no such range is 0.05 eV wide. Within that stretch it comes nearest at 6.12 eV, where ε is −0.06 + 3.2i nearly perpendicular to the ab plane and 0.06 + 2.9i at 3° from a."]}, "run_times": {"this_property": ["r²SCAN single point with independent-particle optics (8 atoms, 512 k-points, 116 bands, k·p interpolation between the k-points): 3.2 min on 4 vCPUs (AMD EPYC)."]}}